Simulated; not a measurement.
{"material": "InAs/Cd₀.₂₅Mg₀.₇₅Se on GaSb(110)", "family": "junctions between semiconductors of different families", "design": {"substrate": "GaSb", "face": "110", "first": "InAs", "second": "Cd0.25Mg0.75Se"}, "junction": "InAs/Cd₀.₂₅Mg₀.₇₅Se on GaSb(110)", "substrate": "GaSb", "face": "110", "method": "VASP. Each layer is strained to the substrate's lattice and relaxed in r²SCAN+rVV10. Its band edges are HSE06's, plus the shift that spin–orbit coupling gives the valence edge in r²SCAN. A superlattice of the two, relaxed in r²SCAN, lines them up. An alloy's conduction edge is the centre of its lowest unfolded valley. Its valence edge comes from the centre of its cell's three top levels, split again by the standard three-band formula, with its parents' calculated splitting under this strain and the cell's own strength of spin–orbit coupling.", "check_against_measurements": {"summary": "Against 14 measured junctions between families, the barrier for holes missed by 0.38 eV on average and by up to 0.75. Ten have germanium or its tin alloy as one side, six of them from one laboratory, and all ten steps came out too large in size. Only two join a III–V to a II–VI, and both came out about 0.2 eV too small. The other two, with silicon and copper chloride, came out 0.6 eV too small, and silicon-rich layers were left out of these rules after that was seen. Ten were measured on (001), where the offset depends on the interface's make-up, and all were calculated on (110). Barriers for electrons missed by 0.34 on average, their changes were no better than predicting none, and the gaps weren't scored.", "properties": {"barrier for holes": {"bar": "missed, with values 0.38 eV off on average against a bar of 0.34, though its error in a change is 0.17 where predicting no change has 0.49", "least_change_taken_as_resolved": "0.65 eV"}}, "failed": {"barrier for electrons": "an error in a change of 0.34 eV, against a bar of 0.17 and 0.33 for predicting no change"}}, "limits": "The atoms are at rest and the interfaces abrupt. Each layer is taken as coherent and uniform, whether or not it could be grown so. This method's gaps are mostly too small, by up to about 0.3 eV in cubic III–V compounds, 0.5 in cubic II–VI ones and 0.9 in ZnO, so it can close a narrow gap that is really open. Real interfaces between families mix and dope each other, which is left out. Against the centre of the top levels in cells of 256 atoms, in r²SCAN without spin–orbit coupling, an alloy's valence edge was mostly within 0.04 eV, but up to 0.12 too low in alloys of very unlike anions, whose highest, partly localised level lay up to 0.18 above it. The small cell also mixes the valleys, so the conduction edge can lie 0.3 eV above the cell's lowest level, and is then uncertain by about 0.1.", "definition": "A barrier is the step in energy that a carrier meets in passing from the first layer into the second, as the mean of the superlattice's two interfaces. For electrons it is the second layer's conduction edge less the first's, and for holes the first layer's valence edge less the second's.", "barriers_eV": {"HSE06": {"electrons": 0.916, "holes": 1.441}, "HSE06 with spin–orbit coupling": {"electrons": 0.916, "holes": 1.475}}, "alignment_as_calculated": "of type I, with both carriers in the first layer", "first_layer": {"material": "InAs", "cell": "four atoms", "unstrained_a_by_Vegards_law_A": 6.086, "mean_strain_in_plane_percent": 0.38, "strain_along_growth_axis_percent": -0.23, "mean_tensile_stress_in_plane_GPa": 0.4, "mean_bond_lengths_A": {"In–As": 2.64}, "band_gap_eV": {"HSE06": 0.354, "HSE06 with spin–orbit coupling": 0.253}, "HSE06_valleys_above_conduction_edge_eV": {"Γ": [-0.0], "L": [1.18, 1.18, 1.23, 1.23], "X": [1.77, 1.77, 1.79], "Δ": [1.84, 1.84, 1.85]}, "r2SCAN_splitting_of_top_two_valence_bands_eV": 0.031, "structure_before_relaxing": {"cell_A": [[4.32, 0.0, 0.0], [0.0, 6.109, 0.0], [0.0, 0.0, 4.294]], "symbols": ["In", "As", "In", "As"], "positions_A": [[0.0, 0.0, 1.073], [0.0, 1.527, 3.22], [2.16, 3.054, 3.22], [2.16, 4.582, 1.073]]}, "structure_after_relaxing": {"cell_A": [[4.32, 0.0, 0.0], [0.0, 6.109, 0.0], [0.0, 0.0, 4.293]], "symbols": ["In", "As", "In", "As"], "positions_A": [[-0.0, -0.002, 1.073], [0.0, 1.529, 3.22], [2.16, 3.052, 3.22], [2.16, 4.584, 1.073]]}}, "second_layer": {"material": "Cd0.25Mg0.75Se", "cell": "one special quasirandom structure of 32 atoms", "unstrained_a_by_Vegards_law_A": 5.979, "mean_strain_in_plane_percent": 2.17, "strain_along_growth_axis_percent": -1.97, "mean_tensile_stress_in_plane_GPa": 1.8, "mean_bond_lengths_A": {"Cd–Se": 2.665, "Mg–Se": 2.593}, "band_gap_eV": {"HSE06": 2.711, "HSE06 with spin–orbit coupling": 2.644}, "HSE06_valleys_above_conduction_edge_eV": {"Γ": [0.0], "X": [1.32, 1.32, 1.32], "Δ": [1.48, 1.49, 1.46], "L": [1.57, 1.59, 1.74, 1.76]}, "splitting_of_top_two_valence_bands_from_its_parents_under_this_strain_eV": 0.168, "small_cells_own_highest_level_above_the_valence_edge_eV": -0.007, "structure_before_relaxing": {"cell_A": [[8.639, 0.0, 0.0], [0.0, 12.218, 0.0], [0.0, 0.0, 8.347]], "symbols": ["Cd", "Se", "Cd", "Se", "Mg", "Se", "Mg", "Se", "Mg", "Se", "Cd", "Se", "Mg", "Se", "Mg", "Se", "Mg", "Se", "Cd", "Se", "Mg", "Se", "Mg", "Se", "Mg", "Se", "Mg", "Se", "Mg", "Se", "Mg", "Se"], "positions_A": [[0.0, 0.0, 1.043], [0.0, 1.527, 3.13], [2.16, 3.054, 3.13], [2.16, 4.582, 1.043], [0.0, 0.0, 5.217], [0.0, 1.527, 7.304], [2.16, 3.054, 7.304], [2.16, 4.582, 5.217], [0.0, 6.109, 1.043], [0.0, 7.636, 3.13], [2.16, 9.164, 3.13], [2.16, 10.691, 1.043], [0.0, 6.109, 5.217], [0.0, 7.636, 7.304], [2.16, 9.164, 7.304], [2.16, 10.691, 5.217], [4.32, 0.0, 1.043], [4.32, 1.527, 3.13], [6.48, 3.054, 3.13], [6.48, 4.582, 1.043], [4.32, 0.0, 5.217], [4.32, 1.527, 7.304], [6.48, 3.054, 7.304], [6.48, 4.582, 5.217], [4.32, 6.109, 1.043], [4.32, 7.636, 3.13], [6.48, 9.164, 3.13], [6.48, 10.691, 1.043], [4.32, 6.109, 5.217], [4.32, 7.636, 7.304], [6.48, 9.164, 7.304], [6.48, 10.691, 5.217]]}, "structure_after_relaxing": {"cell_A": [[8.639, 0.0, 0.0], [0.0, 12.218, 0.0], [0.0, 0.0, 8.289]], "symbols": ["Cd", "Se", "Cd", "Se", "Mg", "Se", "Mg", "Se", "Mg", "Se", "Cd", "Se", "Mg", "Se", "Mg", "Se", "Mg", "Se", "Cd", "Se", "Mg", "Se", "Mg", "Se", "Mg", "Se", "Mg", "Se", "Mg", "Se", "Mg", "Se"], "positions_A": [[-0.014, -0.041, 0.984], [-0.0, 1.512, 3.137], [2.168, 3.058, 3.112], [2.163, 4.648, 0.98], [-0.006, -0.034, 5.187], [-0.002, 1.608, 7.183], [2.184, 3.03, 7.252], [2.165, 4.655, 5.24], [-0.0, 6.095, 1.026], [-0.054, 7.606, 3.121], [2.157, 9.114, 3.127], [2.208, 10.7, 0.991], [-0.002, 6.097, 5.223], [0.003, 7.683, 7.266], [2.175, 9.128, 7.249], [2.16, 10.744, 5.236], [4.323, -0.023, 1.025], [4.322, 1.48, 3.11], [6.474, 3.062, 3.113], [6.478, 4.643, 0.976], [4.327, -0.034, 5.19], [4.323, 1.544, 7.252], [6.458, 3.03, 7.252], [6.476, 4.649, 5.245], [4.322, 6.096, 1.024], [4.374, 7.611, 3.109], [6.48, 9.14, 3.112], [6.422, 10.662, 1.029], [4.322, 6.095, 5.189], [4.32, 7.66, 7.247], [6.469, 9.131, 7.245], [6.481, 10.703, 5.182]]}}, "superlattice_before_relaxing": {"cell_A": [[8.639, 0.0, 0.0], [0.0, 12.218, 0.0], [0.0, 0.0, 33.751]], "symbols": ["In", "As", "In", "As", "In", "As", "In", "As", "In", "As", "In", "As", "In", "As", "In", "As", "In", "As", "In", "As", "In", "As", "In", "As", "In", "As", "In", "As", "In", "As", "In", "As", "In", "As", "In", "As", "In", "As", "In", "As", "In", "As", "In", "As", "In", "As", "In", "As", "In", "As", "In", "As", "In", "As", "In", "As", "In", "As", "In", "As", "In", "As", "In", "As", "Cd", "Se", "Cd", "Se", "Mg", "Se", "Mg", "Se", "Mg", "Se", "Cd", "Se", "Mg", "Se", "Mg", "Se", "Mg", "Se", "Cd", "Se", "Mg", "Se", "Mg", "Se", "Mg", "Se", "Mg", "Se", "Mg", "Se", "Mg", "Se", "Cd", "Se", "Cd", "Se", "Mg", "Se", "Mg", "Se", "Mg", "Se", "Cd", "Se", "Mg", "Se", "Mg", "Se", "Mg", "Se", "Cd", "Se", "Mg", "Se", "Mg", "Se", "Mg", "Se", "Mg", "Se", "Mg", "Se", "Mg", "Se"], "positions_A": [[0.0, 12.216, 1.073], [0.0, 1.529, 3.22], [2.16, 3.052, 3.22], [2.16, 4.584, 1.073], [0.0, 12.216, 5.367], [0.0, 1.529, 7.513], [2.16, 3.052, 7.513], [2.16, 4.584, 5.367], [0.0, 12.216, 9.66], [0.0, 1.529, 11.807], [2.16, 3.052, 11.807], [2.16, 4.584, 9.66], [0.0, 12.216, 13.953], [0.0, 1.529, 16.1], [2.16, 3.052, 16.1], [2.16, 4.584, 13.953], [0.0, 6.107, 1.073], [0.0, 7.638, 3.22], [2.16, 9.161, 3.22], [2.16, 10.693, 1.073], [0.0, 6.107, 5.367], [0.0, 7.638, 7.513], [2.16, 9.161, 7.513], [2.16, 10.693, 5.367], [0.0, 6.107, 9.66], [0.0, 7.638, 11.807], [2.16, 9.161, 11.807], [2.16, 10.693, 9.66], [0.0, 6.107, 13.953], [0.0, 7.638, 16.1], [2.16, 9.161, 16.1], [2.16, 10.693, 13.953], [4.32, 12.216, 1.073], [4.32, 1.529, 3.22], [6.48, 3.052, 3.22], [6.48, 4.584, 1.073], [4.32, 12.216, 5.367], [4.32, 1.529, 7.513], [6.48, 3.052, 7.513], [6.48, 4.584, 5.367], [4.32, 12.216, 9.66], [4.32, 1.529, 11.807], [6.48, 3.052, 11.807], [6.48, 4.584, 9.66], [4.32, 12.216, 13.953], [4.32, 1.529, 16.1], [6.48, 3.052, 16.1], [6.48, 4.584, 13.953], [4.32, 6.107, 1.073], [4.32, 7.638, 3.22], [6.48, 9.161, 3.22], [6.48, 10.693, 1.073], [4.32, 6.107, 5.367], [4.32, 7.638, 7.513], [6.48, 9.161, 7.513], [6.48, 10.693, 5.367], [4.32, 6.107, 9.66], [4.32, 7.638, 11.807], [6.48, 9.161, 11.807], [6.48, 10.693, 9.66], [4.32, 6.107, 13.953], [4.32, 7.638, 16.1], [6.48, 9.161, 16.1], [6.48, 10.693, 13.953], [8.625, 12.177, 18.158], [8.639, 1.512, 20.311], [2.168, 3.058, 20.286], [2.163, 4.648, 18.153], [8.634, 12.184, 22.361], [8.637, 1.608, 24.357], [2.184, 3.03, 24.425], [2.165, 4.655, 22.414], [8.639, 6.095, 18.2], [8.585, 7.606, 20.295], [2.157, 9.114, 20.3], [2.208, 10.7, 18.165], [8.638, 6.097, 22.397], [0.003, 7.683, 24.44], [2.175, 9.128, 24.422], [2.16, 10.744, 22.41], [4.323, 12.195, 18.199], [4.322, 1.48, 20.284], [6.474, 3.062, 20.286], [6.478, 4.643, 18.15], [4.327, 12.184, 22.364], [4.323, 1.544, 24.425], [6.458, 3.03, 24.425], [6.476, 4.649, 22.419], [4.322, 6.096, 18.198], [4.374, 7.611, 20.283], [6.48, 9.14, 20.286], [6.422, 10.662, 18.203], [4.322, 6.095, 22.363], [4.32, 7.66, 24.421], [6.469, 9.131, 24.418], [6.481, 10.703, 22.356], [8.625, 12.177, 26.447], [8.639, 1.512, 28.599], [2.168, 3.058, 28.574], [2.163, 4.648, 26.442], [8.634, 12.184, 30.649], [8.637, 1.608, 32.646], [2.184, 3.03, 32.714], [2.165, 4.655, 30.702], [8.639, 6.095, 26.488], [8.585, 7.606, 28.584], [2.157, 9.114, 28.589], [2.208, 10.7, 26.454], [8.638, 6.097, 30.686], [0.003, 7.683, 32.728], [2.175, 9.128, 32.711], [2.16, 10.744, 30.699], [4.323, 12.195, 26.487], [4.322, 1.48, 28.572], [6.474, 3.062, 28.575], [6.478, 4.643, 26.439], [4.327, 12.184, 30.653], [4.323, 1.544, 32.714], [6.458, 3.03, 32.714], [6.476, 4.649, 30.707], [4.322, 6.096, 26.486], [4.374, 7.611, 28.572], [6.48, 9.14, 28.575], [6.422, 10.662, 26.491], [4.322, 6.095, 30.651], [4.32, 7.66, 32.709], [6.469, 9.131, 32.707], [6.481, 10.703, 30.644]]}, "superlattice_after_relaxing": {"cell_A": [[8.639, 0.0, 0.0], [0.0, 12.218, 0.0], [0.0, 0.0, 33.751]], "symbols": ["In", "As", "In", "As", "In", "As", "In", "As", "In", "As", "In", "As", "In", "As", "In", "As", "In", "As", "In", "As", "In", "As", "In", "As", "In", "As", "In", "As", "In", "As", "In", "As", "In", "As", "In", "As", "In", "As", "In", "As", "In", "As", "In", "As", "In", "As", "In", "As", "In", "As", "In", "As", "In", "As", "In", "As", "In", "As", "In", "As", "In", "As", "In", "As", "Cd", "Se", "Cd", "Se", "Mg", "Se", "Mg", "Se", "Mg", "Se", "Cd", "Se", "Mg", "Se", "Mg", "Se", "Mg", "Se", "Cd", "Se", "Mg", "Se", "Mg", "Se", "Mg", "Se", "Mg", "Se", "Mg", "Se", "Mg", "Se", "Cd", "Se", "Cd", "Se", "Mg", "Se", "Mg", "Se", "Mg", "Se", "Cd", "Se", "Mg", "Se", "Mg", "Se", "Mg", "Se", "Cd", "Se", "Mg", "Se", "Mg", "Se", "Mg", "Se", "Mg", "Se", "Mg", "Se", "Mg", "Se"], "positions_A": [[0.0, 12.186, 1.169], [0.0, 1.621, 3.21], [2.16, 3.151, 3.189], [2.161, 4.587, 0.988], [-0.0, 12.291, 5.348], [-0.0, 1.605, 7.496], [2.16, 3.125, 7.502], [2.16, 4.659, 5.355], [-0.001, 12.288, 9.64], [-0.001, 1.602, 11.786], [2.159, 3.126, 11.795], [2.16, 4.66, 9.649], [-0.001, 12.299, 13.941], [-0.003, 1.593, 16.093], [2.185, 3.044, 15.991], [2.161, 4.676, 13.934], [0.001, 6.074, 1.162], [0.001, 7.727, 3.206], [2.16, 9.259, 3.191], [2.16, 10.703, 0.997], [0.0, 6.184, 5.351], [0.0, 7.713, 7.502], [2.16, 9.233, 7.502], [2.16, 10.767, 5.356], [-0.001, 6.182, 9.652], [-0.0, 7.714, 11.803], [2.159, 9.24, 11.797], [2.159, 10.769, 9.648], [-0.0, 6.207, 13.972], [0.001, 7.646, 16.172], [2.164, 9.12, 15.984], [2.163, 10.779, 13.945], [4.321, 12.187, 1.163], [4.321, 1.62, 3.208], [6.48, 3.152, 3.191], [6.48, 4.59, 0.993], [4.321, 12.291, 5.35], [4.32, 1.603, 7.501], [6.479, 3.125, 7.502], [6.48, 4.659, 5.356], [4.32, 12.288, 9.651], [4.32, 1.602, 11.802], [6.479, 3.126, 11.794], [6.479, 4.66, 9.648], [4.319, 12.316, 13.973], [4.321, 1.533, 16.182], [6.453, 3.045, 15.981], [6.477, 4.68, 13.928], [4.32, 6.074, 1.165], [4.32, 7.727, 3.207], [6.48, 9.258, 3.183], [6.48, 10.702, 0.985], [4.32, 6.183, 5.349], [4.32, 7.713, 7.499], [6.479, 9.234, 7.503], [6.48, 10.765, 5.352], [4.32, 6.182, 9.648], [4.319, 7.718, 11.793], [6.479, 9.241, 11.806], [6.48, 10.767, 9.652], [4.318, 6.207, 13.956], [4.317, 7.631, 16.159], [6.473, 9.118, 16.001], [6.475, 10.778, 13.958], [8.623, 12.19, 18.131], [8.638, 1.432, 20.365], [2.166, 2.968, 20.315], [2.162, 4.606, 18.2], [8.629, 12.109, 22.408], [8.636, 1.546, 24.389], [2.171, 2.979, 24.432], [2.164, 4.602, 22.424], [8.637, 6.061, 18.222], [8.584, 7.547, 20.327], [2.162, 9.044, 20.313], [2.2, 10.658, 18.19], [8.635, 6.036, 22.409], [-0.001, 7.62, 24.447], [2.164, 9.061, 24.425], [2.161, 10.681, 22.424], [4.331, 12.143, 18.219], [4.321, 1.397, 20.328], [6.474, 2.972, 20.313], [6.478, 4.598, 18.19], [4.33, 12.116, 22.413], [4.323, 1.503, 24.444], [6.468, 2.977, 24.433], [6.475, 4.593, 22.428], [4.323, 6.064, 18.222], [4.38, 7.545, 20.327], [6.481, 9.066, 20.318], [6.436, 10.615, 18.248], [4.324, 6.037, 22.404], [4.319, 7.611, 24.443], [6.474, 9.067, 24.422], [6.479, 10.639, 22.373], [8.626, 12.115, 26.482], [8.638, 1.443, 28.644], [2.17, 2.992, 28.57], [2.161, 4.597, 26.445], [8.629, 12.096, 30.682], [8.639, 1.51, 32.692], [2.161, 2.983, 32.701], [2.162, 4.599, 30.69], [8.636, 6.042, 26.49], [8.584, 7.55, 28.582], [2.165, 9.05, 28.581], [2.214, 10.64, 26.448], [8.635, 6.025, 30.662], [-0.0, 7.632, 32.691], [2.161, 9.096, 32.717], [2.162, 10.679, 30.688], [4.328, 12.137, 26.484], [4.321, 1.405, 28.582], [6.47, 2.994, 28.572], [6.479, 4.589, 26.442], [4.332, 12.1, 30.659], [4.322, 1.51, 32.677], [6.481, 2.981, 32.712], [6.479, 4.587, 30.701], [4.324, 6.042, 26.492], [4.379, 7.54, 28.59], [6.477, 9.073, 28.57], [6.419, 10.598, 26.492], [4.325, 6.024, 30.669], [4.321, 7.635, 32.696], [6.48, 9.103, 32.696], [6.48, 10.636, 30.619]]}, "run_times": ["r²SCAN+rVV10 relaxation of a strained layer in VASP, 2 runs (4 to 32 atoms): 77 to 4,572 s each on 16 vCPUs (AMD EPYC).", "r²SCAN and HSE06 levels of a strained layer in VASP, 2 runs (4 to 32 atoms): 84 to 1,683 s each on 16 vCPUs (AMD EPYC).", "r²SCAN levels of a strained layer, without and with spin–orbit coupling, in VASP, 2 runs (4 to 32 atoms): 62 to 873 s each on 16 vCPUs (AMD EPYC, Intel Xeon).", "r²SCAN relaxation of the superlattice in VASP (128 atoms): 2,210 s on 60 vCPUs (Intel Xeon)."]}